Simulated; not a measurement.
{"formula": "IrCu2Al4", "space_group": "Cmmm", "property": "electric field gradients and quadrupole couplings", "method": {"name": "r²SCAN", "program": "dft", "known_error": "These runs use's own PAW data, which differ from the ground state's."}, "notes": ["The gradients are for atoms at rest. Vzz is the tensor's principal value of largest size. A coupling is the size of eQVzz/h, for the isotope's tabulated quadrupole moment Q (Stone, IAEA, INDC(NDS)-0833, 2021). A site's number counts its element's sites in the structure's order.", "Spin–orbit coupling is left out, which can move the gradients at and beside Ir. In our tests it moved some heavy elements' by next to nothing, and Bi's in Bi₂Se₃ by over half."], "caution": "Some of these results are doubtful; see the notes after them.", "values": {"sites": {"Ir": {"Vzz_1e21_V_per_m2": 7.88, "asymmetry": 0.37, "Vzz_axis": "along b", "isotope": "191Ir", "quadrupole_coupling_size_MHz": 155, "highest_NQR_line_MHz": 79.5}, "Cu": {"Vzz_1e21_V_per_m2": 2.53, "asymmetry": 0.87, "isotope": "63Cu", "quadrupole_coupling_size_MHz": 13.5, "highest_NQR_line_MHz": 7.53}, "Al1": {"Vzz_1e21_V_per_m2": 4.44, "asymmetry": 0.84, "isotope": "27Al", "quadrupole_coupling_size_MHz": 15.7, "highest_NQR_line_MHz": 4.27}, "Al2": {"Vzz_1e21_V_per_m2": 0.87, "asymmetry": 0.24, "isotope": "27Al", "quadrupole_coupling_size_MHz": 3.08, "highest_NQR_line_MHz": 0.913}}}, "structure": {"cell": {"a": 6.091, "b": 8.085, "c": 4.073}, "sites": [["Ir", "2a", 0, 0, 0], ["Cu", "4j", 0, 0.2382, 0.5], ["Al", "4e", 0.25, 0.25, 0], ["Al", "4h", 0.2742, 0, 0.5]], "relaxed_in": "r²SCAN", "starting_structure": "a calculated one from the Alexandria database"}, "ground_state": {"method": "r²SCAN", "program": "dft", "energy_above_hull_meV_per_atom": 0, "magnetic_order": "none"}, "notes_on_the_results": {"notes": ["By Löwdin's projections in the DFT code, Ir's d orbitals hold 8.27 electrons, and dxy + dx²−y² − (dxz + dyz)/2 − dz² is +0.06, with z along the axis of Vzz. These counts move charge from anions to cations, so they compare only between sites with like neighbours, and to about 0.03 electron. A positive imbalance makes Vzz more positive, but uneven p orbitals, which aren't counted, often outweigh it.", "The gradient at Ir is less sure than the known error says.", "At Cu, Al1 and Al2, a coarser mesh of k-points may change the gradient by up to a quarter, or by 0.04 × 10²¹ V/m² where it is small.", "Where the asymmetry is near 1, Vzz's sign and axis say little."]}, "run_times": {"this_property": ["r²SCAN single point with electric field gradients (7 atoms, 3,920 k-points): 70 s on 4 vCPUs (Intel Xeon).", "r²SCAN single point with electric field gradients on a coarser k-mesh as a check (7 atoms, 1,936 k-points): 40 s on 4 vCPUs (Intel Xeon).", "r²SCAN single point (7 atoms, 864 k-points): 21 s on 4 vCPUs (AMD EPYC).", "Together these used 8.7 vCPU-minutes."]}}